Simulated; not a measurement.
{"property": "migration barrier of a dopant or an impurity", "host": "ZnO", "host_structure": "wurtzite", "guest": "Ar", "defect": "interstitial Ar", "charge": 0, "unpaired_electrons": 0, "choice_of_charge": "Only this charge was tried. It needn't be the stable one at a given Fermi level.", "definition": "The highest point of the lowest path that was found on which the guest can travel without end in at least one direction, counted from the defect's lowest form (a form is a relaxed local minimum), at a fixed charge and spin. As for diffusion in equilibrium, the path needn't pass through that form, though a guest that starts there has to get out of it first. The guest may take a host atom's site while that atom stays beside it (within 3.3 Å for the lowest form, unless the path has a lower one, and about 4.7 Å on the way, or 0.3 Å more in the larger cell). It leaves out the energy to form the defect, and any trapping at others.", "method": "Plane-wave PAW DFT in our DFT code, on the host's r²SCAN lattice, with the supercell fixed and all atoms free. Forms were relaxed from many starts and joined by climbing-image elastic bands, in r²SCAN at 420 eV, in 96 sites with one mean-value k-point. The search then went on from its low forms and hops in 300 sites with one mean-value k-point. In all it took 68 relaxations and 58 bands in r²SCAN. r²SCAN's barrier is from single points on the deciding structures, at 520 eV with 2×2×2 k-points. HSE06's adds to each of those the change from r²SCAN to HSE06 in the 96-site cell, where both relaxed the forms and the bands. HSE06 had no search of its own. The barrier has no spin polarisation. Single points at 420 eV, with the searches' k-points, then tested the lowest form and the highest saddle against r²SCAN's triplet and, if that lay under 2.5 eV above, against a start with opposite spins. Warnings about magnetism can come from those. There is no zero-point, thermal, spin–orbit or added dispersion term.", "known_errors": "Against measured barriers of interstitials, r²SCAN missed 13 in covalent semiconductors, mostly silicon, by 0.11 eV on average (at worst 0.75 too low); 5 of H, Li and He in TiO₂, SnO₂ and In₂O₃ by 0.42 eV on average (at worst 1.15 too low); and 10 loosely measured ones, most in nitrides, by 0.43 eV on average (at worst 1.15 too low). HSE06 did about as well. None was of a halogen or in HfO₂, ZrO₂ or Al₂O₃, and a measured barrier can include trapping or be along a harder direction. The search can miss a lower form or path. A second one, with other random starts and twice the effort, moved 3 of 97 barriers by over 0.1 eV. VASP, on the same structures, came within 0.02 eV of 18 r²SCAN barriers of closed-shell defects in hosts with a gap, on average, and 0.11 at worst.", "migration_barrier_eV": {"r2SCAN": 0.69, "HSE06": 0.65}, "r2SCAN_barrier_is_for_travel": "within the (0 0 1) plane", "directions": {"about": "These are r²SCAN's as relaxed, and those by extent count from form A. Directions and planes are in the conventional cell, and stand for their equivalents, which together may span more dimensions than one path does. All but the lowest had a lighter search, and so are upper bounds.", "r2SCAN_barriers_by_extent_of_travel_eV": {"within the (0 0 1) plane": 0.69, "in all three dimensions": 0.89}}, "path": {"about": "Structures and energies here are r²SCAN's as relaxed, before the final single points, and energies count from form A. A letter stands for all of a form's copies by symmetry, and a hop may be taken either way. Up to five of the lowest forms are listed, with those on the path. Other atoms than those named may lie well off their sites.", "forms": {"A": {"r2SCAN_energy_eV": 0.0, "is": "Ar 1.0 Å from a site of Zn, with a displaced Zn atom 2.2 Å from it. Nearest to the guest are 1 Zn at 2.25 Å, 1 O at 2.35 Å, 3 O at 2.73 to 2.74 Å and 3 Zn at 2.78 to 2.79 Å."}, "B": {"r2SCAN_energy_eV": 0.32, "is": "Ar 0.9 Å from a site of O, with a displaced O atom 2.5 Å from it. Nearest to the guest are 1 Zn at 2.31 Å, 1 O at 2.45 Å, 3 Zn at 2.69 to 2.78 Å and 3 O at 2.73 to 2.74 Å."}, "C": {"r2SCAN_energy_eV": 0.45, "is": "Ar 0.7 Å from a site of O, with a displaced O atom 2.5 Å from it. Nearest to the guest are 2 Zn at 2.46 to 2.50 Å, 1 O at 2.55 Å, 1 O at 2.75 Å, 2 Zn at 2.86 to 2.87 Å and 2 O at 2.97 Å."}, "D": {"r2SCAN_energy_eV": 0.69, "is": "Ar between the sites. Nearest to the guest are 4 Zn at 2.51 to 2.69 Å, 6 O at 2.56 to 2.85 Å and at least 2 Zn at 2.89 to 2.90 Å."}}, "hops": [{"hop": 1, "between": ["D", "A"], "largest_moves": "Ar by 1.6 Å", "r2SCAN_energies_along_it_eV": [0.69, 0.69, 0.66, 0.29, 0.05, 0.0], "is_the_highest": true}], "a_sequence_of_hops_that_repeats": [1, 1], "at_the_highest_saddle": "Nearest to the guest are 6 Zn at 2.46 to 2.97 Å and at least 6 O at 2.52 to 2.92 Å."}, "r2SCAN_as_relaxed_by_sites_in_the_supercell_eV": {"96": 0.51, "300": 0.69, "96, for the larger cell's form and saddle": 0.51}, "structures": {"about": "The cells are the host's r²SCAN ones. The atoms are those within 4.5 Å of the guest, in Å from it, as r²SCAN relaxed them. The saddle needn't lie beside the lowest form.", "space_group": "P6_3mc (186)", "conventional_cell_ang": [[3.235, 0.0, 0.0], [-1.618, 2.802, 0.0], [0.0, 0.0, 5.211]], "supercell_ang": [[0.0, 0.0, -15.634], [8.088, -14.008, 0.0], [-8.088, -14.008, 0.0]], "lowest_form": ["Ar 0.00 0.00 0.00", "Zn 0.00 0.00 -2.25", "O 0.00 0.01 2.35", "O -1.71 -0.98 -1.89", "O 1.71 -0.98 -1.89", "O 0.00 1.98 -1.89", "Zn 1.68 -0.96 1.99", "Zn -1.68 -0.96 2.00", "Zn 0.00 1.95 1.99", "O -1.60 -2.71 1.02", "O 1.61 -2.71 1.02", "Zn -1.61 -2.73 -0.97", "O -3.15 -0.03 1.02", "Zn -3.17 -0.02 -0.97", "Zn 1.62 -2.73 -0.97", "O 3.16 -0.03 1.02", "Zn 3.18 -0.03 -0.97", "O -1.54 2.76 1.02", "O 1.55 2.76 1.02", "Zn 1.56 2.77 -0.97", "Zn -1.56 2.78 -0.97", "O 0.00 -3.69 -1.59", "O -3.20 1.86 -1.59", "O 3.20 1.86 -1.59", "Zn 0.00 -3.68 1.65", "Zn -3.19 1.85 1.65", "Zn 3.19 1.85 1.65", "O 0.00 0.01 -4.25", "Zn 0.00 0.01 4.30", "Zn -1.79 -1.03 -3.87", "Zn 1.80 -1.03 -3.87", "Zn 0.00 2.08 -3.87", "O -1.79 -1.03 3.96", "O 1.79 -1.03 3.96", "O 0.00 2.08 3.96"], "highest_saddle": ["Ar 0.00 0.00 0.00", "Zn -1.42 -0.38 -1.97", "O -1.46 -0.37 2.02", "Zn 0.21 -1.43 2.08", "O 0.22 -1.48 -2.07", "Zn 1.82 -0.40 -1.78", "O 1.84 -0.38 1.79", "Zn 0.18 2.50 -0.98", "O 0.19 2.49 1.04", "O -1.42 1.58 -1.79", "Zn -1.42 1.57 1.86", "O 1.79 1.54 -1.71", "Zn 1.80 1.55 1.78", "O 0.19 -3.10 1.01", "Zn 0.20 -3.14 -0.98", "O -3.07 -1.31 -1.71", "Zn -3.10 -1.31 1.81", "Zn -3.00 2.42 -0.96", "O -2.99 2.42 1.02", "O 3.48 -1.32 -1.68", "Zn 3.49 -1.31 1.75", "Zn 3.40 2.42 -0.96", "O 0.22 -1.37 4.05", "Zn 0.23 -1.41 -4.04", "O 3.40 2.43 1.02", "Zn -1.43 1.66 -3.78", "O -1.43 1.66 3.84", "Zn -1.49 -0.34 4.17", "Zn 1.82 1.62 -3.72", "Zn -3.02 -3.14 -0.95", "O -1.47 -0.34 -4.20", "O -3.04 -3.13 1.02", "O 1.82 1.62 3.78"]}, "warnings_in_any_run_including_those_set_aside": {"cutoff_below_recommended": "The cutoff of 420 eV is below the recommended 510 eV.", "neb_end_point": "The last end point is at least 0.398 eV higher than another geometry on the same side of the energy maximum, so the barrier from this end point is underestimated.", "lost_moment": "An atom or the cell lost its initial magnetic moment."}, "run_times": ["a first look at one charge, with several r²SCAN relaxations side by side, in our DFT code (97 atoms): 322 s on 16 vCPUs (AMD EPYC).", "a stretch of the search, which is many r²SCAN relaxations and elastic bands, in our DFT code, 3 runs (97 to 301 atoms): 1,173 to 6,803 s each on 16 vCPUs (AMD EPYC).", "r²SCAN single point, in our DFT code, 2 runs (97 atoms): 27 to 28 s each on 16 vCPUs (AMD EPYC).", "r²SCAN single point, at the higher cutoff and on the finer mesh, in our DFT code, 4 runs (301 atoms): 423 to 496 s each on 16 vCPUs (AMD EPYC).", "relaxations in r²SCAN and then in HSE06, in our DFT code (97 atoms): 145 s on 16 vCPUs (AMD EPYC).", "elastic bands in r²SCAN and then in HSE06, with their ends' relaxations, in our DFT code, 3 runs (97 atoms): 460 to 860 s each on 16 vCPUs (AMD EPYC).", "HSE06 single point, in our DFT code (97 atoms): 108 s on 16 vCPUs (AMD EPYC).", "r²SCAN single points that test a closed shell against spin-polarised states, in our DFT code (301 atoms): 995 s on 16 vCPUs (AMD EPYC).", "r²SCAN and HSE06 single points that test a closed shell against spin-polarised states, in our DFT code, 2 runs (97 atoms): 608 to 637 s each on 16 vCPUs (AMD EPYC)."]}